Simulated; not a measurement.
{"formula": "RhGeO4", "space_group": "I4_1md", "property": "orbital make-up of the electronic states", "method": {"name": "r²SCAN, with Löwdin's projections of the states", "program": "our DFT code", "known_error": "In our tests on 61 crystals, our DFT code and VASP agreed within 0.05 eV on a centre and 1 point on a share nine times in ten, but another choice of orbitals often changes a share by 10 to 60% of itself, and typically moves a centre by 0.1 eV, or by 0.3 for an early metal's d and 0.7 for a metal's p."}, "notes": ["Our DFT code projects the states on free atoms' orbitals, made orthogonal by Löwdin's method, and our own script averages over energy, so counts and shares are approximate.", "A shell's centre is the mean energy of the middle 80% of its filled states, over all its element's atoms, and its marks are the means around their 10% and 90% points. Its count includes its share of the bonds, so a formally empty shell has one too.", "What a shell has below the lowest energy that is counted, as in the 2s bands of N, O and F, is left out, so its count can be short.", "Energies are from the Fermi level, and states are counted down to −12 eV, or −17 for Ge 4s. A shell may have gaps between its marks, so its centre is a mean and needn't be a level. Weight in a distant band can pull a mark far out, and the centre too.", "Densities of states are of both spins, and are converged to about 5%, except beside narrow peaks and in dips. Those at the Fermi level are averaged over about 0.1 eV, so beside a steep edge they take in its tail.", "The rest of the states lies in shells that aren't named, such as most elements' outer s, or in no orbital, as between the atoms. Most metals' empty p shells aren't projected on, so their neighbours' counts and shares take in part of that weight.", "The remaining notes are on the crystal's structure and ground state.", "Without a U, r²SCAN can turn an insulating oxide or halide with moments into a metal.", "r²SCAN can give a metal moments that are too large, or that the real one lacks, and can choose the wrong order."], "caution": "The crystal's structure or ground state is in some doubt; see the notes after the results.", "values": {"filled_shells": {"Rh 4d": {"electrons_per_atom": 6.9, "centre_eV": -3.32, "lower_mark_eV": -7.0, "upper_mark_eV": -0.5}, "Ge 4s": {"electrons_per_atom": 0.6, "centre_eV": -8.64, "lower_mark_eV": -10.1, "upper_mark_eV": -3.9}, "Ge 4p": {"electrons_per_atom": 0.9, "centre_eV": -5.94, "lower_mark_eV": -7.9, "upper_mark_eV": -2.7}, "O 2p": {"electrons_per_atom": 4.9, "centre_eV": -4.08, "lower_mark_eV": -7.5, "upper_mark_eV": -1.3}}, "states_at_the_fermi_level_per_eV_per_atom": 0.13, "mean_states_per_eV_per_atom_in_ranges_from_the_fermi_level": {"−1.5 to 0 eV": 0.53, "−0.3 to 0 eV": 0.5, "0 to 0.3 eV": 0.057, "0 to 1.5 eV": 0.11}, "shares_at_the_fermi_level_percent": {"Rh 4d": 49, "O 2p": 49, "the rest": 2}, "states_at_the_fermi_level_per_eV_per_atom_of_its_element": {"Rh 4d": 0.37, "Ge 4s": 0.001, "Ge 4p": 0.004, "O 2p": 0.092}}, "structure": {"cell": {"a": 6.287, "c": 5.997}, "sites": [["Rh", "4a", 0, 0, 0], ["Ge", "4a", 0, 0, 0.4975], ["O", "8b", 0, 0.3038, 0.513], ["O", "8b", 0, 0.3075, 0.9923]], "relaxed_in": "r²SCAN", "starting_structure": "a calculated one from the Alexandria database"}, "ground_state": {"method": "r²SCAN", "program": "our DFT code", "energy_above_hull_meV_per_atom": 23, "magnetic_order": "ferromagnetic"}, "notes_on_the_results": {"notes": ["Within 1.5 eV of the Fermi level the density of states, per eV and atom and averaged over about 0.1 eV, is highest (0.92) at −1.35 eV. Within 1.5 eV of the Fermi level it is lowest (0.000) at the upper end of that range.", "The remaining notes are on the crystal's structure and ground state.", "The ground state leaves out spin–orbit coupling, which is strong on Rh, and can change or remove the moments, and with them the order and any gap."]}, "run_times": {"this_property": ["Our DFT code, r²SCAN single point with density of states (12 atoms, 8×8×8 k-mesh, 15×15×15 k-mesh for the density of states, spin-polarised): 53 s on 16 vCPUs (AMD EPYC)."]}}